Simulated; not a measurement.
{"step": "Ti(cyclo[CCHCHCHCH])(N(CH3)2)3* → Ti(N(CH3)2)3* + cyclo[CCHCHCHCH]*", "face": "C49-TiSi₂(021)", "about": "Part of a network of reactions for the thermal atomic layer deposition of TiSi2 on itself. The slab was cut from the crystal at rev-vdW-DF2's lattice (a = 3.537, b = 13.585, c = 3.572 Å), and is 8.6 Å thick, with its lowest 56% of atoms held and Si outermost. In rev-vdW-DF2 it had the lowest surface energy, by only 0.1%, of 34 endings of 9 low-index faces that aren't polar, each in its smallest cell, at chemical potentials midway between those of the film's equilibria with its two neighbouring solids. In rev-vdW-DF2's tests of this slab with Cl, CO and an adatom, a finer k-mesh than the energies' moved an energy of adsorption by up to 0.010 eV (0.7%), a wider cell (where the site was the same) by 0.01 eV (0.8%), and more held layers by 0.04 eV (3.3%), where the percentages are of those energies' mean size. By rev-vdW-DF2's static energies this ending would take up more Si even at the film's Si-poor limit, so a lone fragment here binds to a face that would probably be partly covered. The solid TiSi2 of a cycle's reactions is the usual form, against which this one's static energy is -0.015 eV an atom in rev-vdW-DF2. The film is taken to be this form of the crystal, though it may grow in another, or be amorphous.", "method": "Plane-wave PAW DFT in our DFT code. rev-vdW-DF2 made the structures and vibrations, from starts that learned potentials proposed, and r²SCAN+rVV10, optB88-vdW and RPBE are single points on those structures. optB88-vdW is close kin to rev-vdW-DF2, so their agreement shows little, and RPBE has no dispersion, so it binds large fragments too weakly. A star marks what is adsorbed. Each fragment is alone in its cell on a clean face, where a film that grows is crowded and rough. Energies are electronic, with no zero-point energy unless they say so. The slab is Ti42Si84, with its lowest 70 atoms held, in a cell of 1.90 nm² by 27.5 Å, with a dipole correction. Its k-mesh is 2×2 shifted for structures and 2×2 shifted for energies, which are extrapolated from a Gaussian smearing of 0.2 eV. Each energy had a search for lower electronic states. rev-vdW-DF2's also tested for a magnet, and the other methods have spin only where it found one. Wavenumbers are with the slab held still, so by the reduced mass the stretch of a bond to one of its atoms is too low, by up to about half where that atom is much the lighter. Reactants and products are each at their lowest found, and apart, from runs that aren't among those timed here. Atoms count as bonded within 1.22 times the sum of their covalent radii plus 0.1 Å, and hollows of different stacking aren't told apart.", "search": "The learned potential PET-MAD began 32 scans, and refined the lowest, which it also tried at 24 other places. Another learned potential climbed from 32 copies of the lowest tops. DFT tried 3 of the lowest paths, and a lower one may exist. Moves between sites and conformers are taken to be faster than the step. One calculator jumped between all these structures, which is the likely cause of any warning on its trajectory's energy.", "known_errors": ["Against 15 barriers of small molecules on Ru, Rh, Ir and NiAl, derived from measurements (three are those of functionals that match molecular beams, one of them RPBE), the mean absolute error was 0.41 eV (46% of the mean size) in rev-vdW-DF2, 0.50 (55%) in r²SCAN+rVV10, 0.35 (39%) in optB88-vdW and 0.16 (18%) in RPBE. On average rev-vdW-DF2 put the 7 from the gas 0.56 eV (77%) too low, the 5 splittings on the surface 0.29 eV (31%) too low and the 3 recombinations 0.28 eV (22%) too high. In rev-vdW-DF2, 29 differences between them of over 0.2 eV (0.87 on average) were 58% off, and 86% had the right sign. So rev-vdW-DF2 missed our pass mark (0.2 eV and 25%, with differences under 50% off and 85% right in sign). RPBE met it. Trends between faces are barely tested. No measured case had a halogen, a precursor or a large ligand, or was on Mo or a silicide.", "In all 26 whole reactions that were checked against tabulated enthalpies (of metal halides, carbonyls and RuO₄), all four methods put the way from the gaseous precursor to the film too far uphill, by a mean 1.6 to 1.9 eV a molecule (47% to 57% of the mean size). Their spread doesn't show this error, and how it's shared among the steps is unknown.", "A random 162 steps were searched again on PET-MAD alone, about three times as hard and from another seed. In rev-vdW-DF2 its top was over 0.1 eV lower (about 14% of a typical barrier) in 24, and that much higher in 11. Only 10 of the lower ones were converged saddles that lead to the products, and those were at most 0.5 eV lower.", "As a test of the program alone, VASP made r²SCAN+rVV10 single points on the same structures for 1099 steps of smaller fragments without spin. Its barriers differed from our DFT code's by a mean 0.004 eV (0.6% of their mean size), and by at most 0.03."], "outcome": "The top is a saddle that was converged on DFT's forces, with a negative curvature along its mode. DFT relaxations from its two sides gave the structures before and after it. Those could stop at 0.05 eV/Å, so either may be a shelf and no true minimum.", "top_above_the_reactants_eV": {"rev-vdW-DF2": 0.85, "r²SCAN+rVV10": 0.9, "optB88-vdW": 0.9, "RPBE": 1.08, "range": "0.23 eV, 25% of their mean size (0.05 eV without RPBE)"}, "reaction_energy_eV": {"rev-vdW-DF2": -0.38, "r²SCAN+rVV10": -0.35, "optB88-vdW": -0.19, "RPBE": -0.02, "range": "0.36 eV, 153% of their mean size (0.19 eV without RPBE)", "signs": "too near zero to tell"}, "rates": {"about": "By transition-state theory, at kT/h over the highest in free energy of the top and the two sides, with no tunnelling, diffusion or count of equivalent paths. Where two fragments meet, a constant is per site, and is to be multiplied by both coverages. The adsorbate's atoms vibrate harmonically on a rigid slab, with imaginary modes and those under 50 cm⁻¹ raised to that, which understates the entropy of what is loosely bound.", "°C": [200, 300, 400], "forward": {"rev-vdW-DF2_zero_point_change_to_the_top_eV": -0.13, "rev-vdW-DF2_prefactor_over_the_top_at_300_°C_per_s": "1.7e+13", "log10_rate_constant_per_s": {"rev-vdW-DF2": [5.5, 6.9, 7.9], "r²SCAN+rVV10": [4.9, 6.4, 7.5], "optB88-vdW": [4.9, 6.4, 7.5], "RPBE": [3.1, 4.9, 6.2], "range": [2.4, 2.0, 1.7], "range_without_RPBE": [0.6, 0.5, 0.4]}}, "backward": {"rev-vdW-DF2_zero_point_change_to_the_top_eV": 0.07, "rev-vdW-DF2_prefactor_over_the_top_at_300_°C_per_s": "7.3e+12", "log10_rate_constant_per_s": {"rev-vdW-DF2": [-1.0, 1.4, 3.1], "r²SCAN+rVV10": [-1.2, 1.3, 3.0], "optB88-vdW": [0.5, 2.6, 4.2], "RPBE": [0.4, 2.6, 4.1], "range": [1.7, 1.3, 1.2], "range_without_RPBE": [1.7, 1.3, 1.2]}}}, "in_rev-vdW-DF2": {"apart": {"Ti(cyclo[CCHCHCHCH])(N(CH3)2)3*": "Ti to 2 Si; N to 1 Si (×2); C to 1 Si and 1 Ti", "Ti(N(CH3)2)3*": "Ti to 3 Si and 1 Ti; N to 1 Si (×2)", "cyclo[CCHCHCHCH]*": "C to 1 Si and 2 Ti; C to 1 Ti (×2); C to 1 Si (×2)"}, "along_the_path": {"before": {"eV_against_the_top_on_the_structures_mesh": -0.36, "parting_Ti1–C29_Å": 2.28, "bonded": "Ti to 4 Si and 1 Ti; N to 1 Si (×2); C to 1 Si (×2); H to 1 Ti"}, "top": {"eV_against_the_top_on_the_structures_mesh": 0.0, "parting_Ti1–C29_Å": 3.1, "bonded": "Ti to 4 Si and 1 Ti; N to 1 Si (×2); C to 1 Si; C to 1 Ti; H to 1 Ti"}, "after": {"eV_against_the_top_on_the_structures_mesh": -0.88, "parting_Ti1–C29_Å": 4.55, "bonded": "Ti to 3 Si and 1 Ti; N to 1 Si (×2); C to 1 Si and 2 Ti; C to 1 Ti; C to 1 Si and 1 Ti"}}, "at_the_top": {"bonds_to_the_slab_Å": {"Ti1–Si(s)": [2.62, 2.87, 2.99, 2.99], "Ti1–Ti(s)": [2.96], "N15–Si(s)": [1.93], "N24–Si(s)": [1.86], "C29–Si(s)": [1.83], "C36–Ti(s)": [2.55], "H37–Ti(s)": [2.06]}, "own_bonds_Å": {"Ti1–C2": 2.55, "Ti1–N6": 1.9, "C2–N6": 1.45, "N6–C7": 1.44, "Ti1–N15": 2.19, "C11–N15": 1.48, "N15–C16": 1.49, "Ti1–N24": 2.31, "C20–N24": 1.48, "N24–C25": 1.48, "C29–C30": 1.42, "C30–C32": 1.41, "C32–C34": 1.41, "C29–C36": 1.47, "C34–C36": 1.41}, "bader_charge_e": -1.52, "bader_charges_e": {"Ti1": 1.58, "C2": 0.3, "N6": -1.07, "C7": 0.35, "C11": 0.29, "N15": -1.34, "C16": 0.28, "C20": 0.26, "N24": -1.38, "C25": 0.29, "C29": -0.91, "C30": -0.06, "C32": -0.05, "C34": -0.05, "C36": -0.24}, "work_function_eV": {"clean": 4.95, "with_it": 3.87}, "d_band_centre_of_the_bonded_atoms_when_clean_eV": 1.02, "largest_move_of_a_slab_atom_Å": 0.63, "wavenumbers_cm-1": "90i 67 70 73 94 106 110 114 121 141 147 157 173 188 190 202 210 225 235 245 255 258 279 287 303 307 322 325 332 340 346 424 429 503 513 538 568 603 722 785 804 832 872 873 877 888 895 982 1001 1008 1039 1042 1051 1063 1066 1068 1086 1096 1102 1123 1127 1130 1154 1155 1186 1198 1232 1251 1313 1370 1376 1382 1386 1400 1404 1405 1412 1416 1419 1420 1421 1423 1431 1436 1437 1444 1449 1453 1476 2773 2783 2790 2857 2879 2891 2891 2903 2905 2912 2949 2964 2966 2971 2996 3003 3014 3052 3071 3100 3112 3124", "structure_Å": "Ti1 0.00 0.00 1.51; C2 -0.27 -0.51 3.99; H3 -1.21 -0.76 4.51; H4 -0.36 0.57 3.70; H5 0.56 -0.55 4.73; N6 -0.02 -1.35 2.84; C7 0.09 -2.75 3.15; H8 0.31 -3.32 2.24; H9 0.89 -2.94 3.89; H10 -0.85 -3.15 3.59; C11 2.85 -0.62 2.40; H12 2.54 -0.96 3.40; H13 2.70 -1.44 1.69; H14 3.92 -0.36 2.43; N15 2.05 0.57 2.01; C16 2.35 1.63 3.01; H17 3.33 2.09 2.81; H18 1.58 2.41 3.00; H19 2.38 1.18 4.01; C20 -2.80 -1.41 1.78; H21 -2.76 -1.60 2.86; H22 -3.86 -1.51 1.47; H23 -2.18 -2.16 1.27; N24 -2.31 -0.04 1.47; C25 -3.10 0.91 2.28; H26 -4.18 0.74 2.14; H27 -2.85 0.78 3.35; H28 -2.88 1.94 1.99; C29 -0.39 3.08 1.62; C30 -1.05 3.78 2.67; H31 -2.06 3.58 3.04; C32 -0.25 4.86 3.07; H33 -0.49 5.56 3.87; C34 0.91 4.89 2.27; H35 1.74 5.59 2.37; C36 0.85 3.83 1.35; H37 1.80 3.32 1.06; Ti(s) 0.10 0.60 -1.38; Si(s) 0.50 -1.83 -0.30; Si(s) -2.31 0.28 -0.36; Si(s) 2.31 1.01 0.14; Si(s) -1.01 2.39 0.04; Ti(s) 1.74 3.39 -0.99"}}, "notes": ["Whatever has over nine atoms other than H is in a wider cell than the rest. Each energy is taken against its own cell's clean slab."], "run_times": ["a search for a fragment's poses with the learned potential PET-MAD (163 atoms): 4,558 s on 16 vCPUs (Intel Xeon).", "a search for a step's saddles with the learned potential PET-MAD (163 atoms): 3,942 s on 16 vCPUs (AMD EPYC).", "rev-vdW-DF2 search for a saddle and its ends in our DFT code, with the learned potential PET-MAD choosing the steps, 2 runs (163 atoms): 1,599 to 3,620 s each on 16 vCPUs (AMD EPYC, Intel Xeon).", "rev-vdW-DF2 relaxation of a slab in our DFT code (126 atoms): 64 s on 16 vCPUs (AMD EPYC).", "rev-vdW-DF2 single point on a slab in our DFT code, with a search for lower electronic states, 3 runs (126 to 163 atoms): 142 to 507 s each on 16 vCPUs (AMD EPYC, Intel Xeon).", "r²SCAN+rVV10 single point on a slab in our DFT code, with a search for lower electronic states, 2 runs (126 to 163 atoms): 194 to 318 s each on 16 vCPUs (AMD EPYC, Intel Xeon).", "optB88-vdW single point on a slab in our DFT code, with a search for lower electronic states, 2 runs (126 to 163 atoms): 107 to 140 s each on 16 vCPUs (AMD EPYC, Intel Xeon).", "RPBE single point on a slab in our DFT code, with a search for lower electronic states, 2 runs (126 to 163 atoms): 38 to 63 s each on 16 vCPUs (AMD EPYC).", "searches for saddles and their ends with a learned potential, and not DFT (163 atoms): 39 s on one shared H100.", "rev-vdW-DF2 force constants of an adsorbate by finite differences in our DFT code, 7 runs (163 atoms): 725 to 2,449 s each on 16 vCPUs (AMD EPYC, Intel Xeon)."]}